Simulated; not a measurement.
{"formula": "Fe5Rh4Ir", "space_group": "P4/mmm", "property": "magnetocrystalline anisotropy and orbital moments", "method": {"name": "r²SCAN with spin–orbit coupling, in the projected form, by second variation, summed by tetrahedra", "program": "dft", "known_error": "On 20 ferromagnetic metals in our tests, given their measured structures and orders, it had the measured easy direction for 16 and the anisotropy constant within a factor of two for 10, but another order can reverse its sign. r²SCAN has no unique form for spins that can tilt. On 60 random magnets with small cells, in the DFT code but with smearing, older PAW data and coarser k-meshes, the spin–orbit part in its multicollinear form, which we trust less, differed from the projected form's by a median of 21%, and had the other sign for 6. In the projected form, second variation came within 10% of self-consistent runs for 56 of the 58 of those that had both."}, "notes": ["The anisotropy field is 2K/M, the magnetic hardness is √(K/μ₀M²), and the bound on the energy product is for a coercivity as large as that field.", "With so heavy an element, second variation can be a third off a self-consistent result.", "The anisotropy is for 0 K, and includes the dipolar energy. We haven't tested the orbital moments against measurements.", "An element's sites are numbered as they come in the structure.", "The remaining notes are on the crystal's structure and ground state.", "r²SCAN puts the magnetic metals Cr, Fe and Co too low in energy beside many of their compounds, so one that has been made can seem unstable, most of all where that element is among its competing phases.", "The magnetic orders were compared without spin–orbit coupling, which is strong on Rh and Ir, and can change which is lowest.", "r²SCAN can give a metal moments that are too large, or that the real one lacks, and can choose the wrong order."], "values": {"anisotropy_constant_MJ_per_m3": 0.51, "anisotropy_energy_meV_per_magnetic_atom": 0.085, "easy_axis": "c", "direction_is_clear_of_the_k_point_error": true, "anisotropy_field_T": 0.66, "magnetic_hardness_parameter": 0.42, "bound_on_the_energy_product_kJ_per_m3": 662, "spin_magnetisation_T": 1.92, "orbital_moments_μB": {"spins along c": {"Fe1": 0.07, "Fe2": 0.068, "Fe3": 0.094, "Rh1": 0.066, "Rh2": 0.064, "Ir": 0.144}, "spins along [110]": {"Fe1": 0.07, "Fe2": 0.068, "Fe3": 0.093, "Rh1": 0.066, "Rh2": 0.065, "Ir": 0.145}}}, "structure": {"cell": {"a": 2.994, "c": 14.99}, "sites": [["Fe", "1a", 0, 0, 0], ["Fe", "2g", 0, 0, 0.1995], ["Fe", "2g", 0, 0, 0.3992], ["Rh", "2h", 0.5, 0.5, 0.0998], ["Rh", "2h", 0.5, 0.5, 0.2988], ["Ir", "1d", 0.5, 0.5, 0.5]], "relaxed_in": "r²SCAN", "starting_structure": "a calculated one from the Alexandria database"}, "ground_state": {"method": "r²SCAN", "program": "dft", "energy_above_hull_meV_per_atom": 12, "magnetic_order": "ferromagnetic"}, "notes_on_the_results": {"notes": ["Spin–orbit coupling is added to the collinear state by second variation. In r²SCAN the spin moments within atomic spheres are Fe1 3.44, Fe2 3.44, Fe3 3.42, Rh1 1.12, Rh2 1.13, Ir 1.02 μB. The magnetic atoms are taken to be those of Fe1, Fe2 and Fe3.", "The easy axis is c. Spins at right angles to it, along [110], cost 0.085 meV per magnetic atom more, so K = 0.51 MJ/m³, to within about 0.05 from the k-points and how they are summed.", "In meV per magnetic atom, the energy along [110] less that along c is made of +0.077 from spin–orbit coupling in second variation with smearing, +0.008 from removing the smearing and +0.000 from the dipolar fields between the atoms (without a sample's shape). Half the change in each element's spin–orbit energy is Fe +0.015, Rh −0.082, Ir +0.119. That splits what two elements cause together equally between them, and would add up to the first part if second order were exact.", "Orbital moments are means over a site's atoms, projected on orthogonalised (Löwdin) atomic orbitals, in second variation, and positive where parallel to the atom's spin.", "The dipolar part is summed over the spin density of the run without spin–orbit coupling. It leaves out each atom's field on itself, taking an atom to be all the points that lie nearest to it.", "In its projected form, r²SCAN sees the spin density only along the direction that is being tested, so a tilt of the spins away from that direction has no exchange field.", "The finest k-mesh has 13,689 points. The directions' energies are summed on it by tetrahedra, which have no smearing but converge more slowly with the k-mesh. The density, the spin and orbital moments and the elements' shares have a Gaussian smearing of 0.1 eV. The PAW data and the cutoff, of 627 eV, are the defaults of the DFT code."]}, "run_times": {"this_property": ["r²SCAN single point (10 atoms, 507 k-points, spin-polarised): 31 s on 4 vCPUs (Intel Xeon).", "NumPy and SciPy, dipolar sum over the spin density: 5 s on 4 vCPUs (Intel Xeon).", "r²SCAN single point with force-theorem magnetic anisotropy, continued from the converged state, 2 runs (10 atoms, 507 k-points, spin-polarised): 7.8 min (4,056-point k-mesh for the non-self-consistent bands) and 17 min (13,689-point k-mesh for the non-self-consistent bands) on 4 vCPUs (Intel Xeon).", "Together these used 1.7 vCPU-hours."]}}